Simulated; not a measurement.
{"fragment": "Al(N(CH3)2)2(Me-amd)", "formula": "AlC8H21N4", "abbreviations": {"Me-amd": "N,N'-dimethylacetamidinate, C4H9N2"}, "face": "θ-CuAl₂(101)", "about": "Part of a network of reactions for the thermal atomic layer deposition of CuAl2 on itself. The slab was cut from the crystal at rev-vdW-DF2's lattice (a = 6.044, c = 4.870 Å), and is 6.3 Å thick, with its lowest 42% of atoms held and Al and Cu outermost. In rev-vdW-DF2 its surface energy is 20% above that of the lowest face that was tried, (001), at chemical potentials midway between those of the film's equilibria with its two neighbouring solids. In rev-vdW-DF2's tests of this slab with Cl, CO and an adatom, a finer k-mesh than the energies' moved an energy of adsorption by up to 0.03 eV (2.5%), a wider cell (where the site was the same) by 0.01 eV (1.1%), and more held layers by 0.11 eV (10.4%), where the percentages are of those energies' mean size. By rev-vdW-DF2's static energies this ending would take up more Al even at the film's Al-poor limit, so a lone fragment here binds to a face that would probably be partly covered. The film is taken to be this form of the crystal, though it may grow in another, or be amorphous.", "method": "Plane-wave PAW DFT. rev-vdW-DF2 made the structures and vibrations, from starts that learned potentials proposed, and r²SCAN+rVV10, optB88-vdW and RPBE are single points on those structures. optB88-vdW is close kin to rev-vdW-DF2, so their agreement shows little, and RPBE has no dispersion, so it binds large fragments too weakly. A star marks what is adsorbed. Each fragment is alone in its cell on a clean face, where a film that grows is crowded and rough. Energies are electronic, with no zero-point energy unless they say so. The slab is Al64Cu32, with its lowest 40 atoms held, in a cell of 1.88 nm² by 25 Å, with a dipole correction. Its k-mesh is 2×2 shifted for structures and 2×2 shifted for energies, which are extrapolated from a Gaussian smearing of 0.2 eV. Each energy had a search for lower electronic states. rev-vdW-DF2's also tested for a magnet, and the other methods have spin only where it found one. Free molecules and solids were relaxed in rev-vdW-DF2 too, in cells and meshes of their own, and each method has one cutoff for them and the slab. Atoms count as bonded within 1.22 times the sum of their covalent radii plus 0.1 Å, and hollows of different stacking aren't told apart. Wavenumbers are with the slab held still, so by the reduced mass the stretch of a bond to one of its atoms is too low, by up to about half where that atom is much the lighter.", "search": "The learned potential PET-MAD relaxed 112 starts, which were made by docking it at random sites. It then tried 96 changes to the lowest. Another learned potential relaxed 144 more starts. DFT relaxed 4 of the proposed structures.", "known_errors": ["Against 9 binding energies of H, O and small molecules on Ru, Rh and Ir, derived from measurements, the mean absolute error was 0.33 eV (29% of the mean size) in rev-vdW-DF2, 0.49 (43%) in r²SCAN+rVV10, 0.33 (29%) in optB88-vdW and 0.29 (25%) in RPBE. In rev-vdW-DF2, all of them were too strong. RPBE's error is mostly that of NH₃ and two alkanes, which it binds too weakly or not at all. In rev-vdW-DF2, 7 differences between them of over 0.2 eV (0.61 on average) were 25% off, and 100% had the right sign. So rev-vdW-DF2 missed our pass mark (0.2 eV and 25%, with differences under 50% off and 85% right in sign). Trends between faces are barely tested. No measured case had a halogen, a precursor or a large ligand, or was on Mo or a compound.", "In all 26 whole reactions that were checked against tabulated enthalpies (of metal halides, carbonyls and RuO₄), all four methods put the way from the gaseous precursor to the film too far uphill, by a mean 1.6 to 1.9 eV a molecule (47% to 57% of the mean size). Their spread doesn't show this error, and how it's shared among the steps is unknown.", "A random 75 early fragments were searched again, about three times as hard and from another seed. In rev-vdW-DF2 that found a state over 0.1 eV lower (3% of a mean formation energy) in 6 of them, by at most 0.8 eV. The larger ones among them had had about 50 to 65 starts on PET-MAD, where later ones have 112."], "first_starts_that_became_something_else_on_PET-MAD": {"Al(N(CH3)2)(Me-amd)* + N(CH3)2*": 1}, "adsorption_energy_eV": {"reaction": "Al(N(CH3)2)2(Me-amd)(g) → Al(N(CH3)2)2(Me-amd)*", "rev-vdW-DF2": -2.24, "r²SCAN+rVV10": -2.54, "optB88-vdW": -2.37, "RPBE": -0.13, "range": "2.41 eV, 132% of their mean size (0.30 eV without RPBE)", "signs": "agree"}, "formation_energy_eV": {"reaction": "Al(solid) + 8 CH4(g) + 4 NH3(g) → Al(N(CH3)2)2(Me-amd)* + 11.5 H2(g)", "rev-vdW-DF2": 4.47, "r²SCAN+rVV10": 5.22, "optB88-vdW": 3.93, "RPBE": 8.59, "range": "4.66 eV, 84% of their mean size (1.29 eV without RPBE)", "signs": "agree"}, "desorption": {"about": "Whole, by detailed balance with an ideal gas, assuming that every collision sticks with no barrier, on 15 sites a nm². It may react sooner. The adsorbate's atoms vibrate harmonically on a rigid slab, with imaginary modes and those under 50 cm⁻¹ raised to that, which understates the entropy of what is loosely bound.", "°C": [200, 300, 400], "rev-vdW-DF2_zero_point_change_on_adsorbing_eV": 0.12, "free_energy_of_adsorption_at_10_Pa_eV": {"rev-vdW-DF2": [-0.36, 0.01, 0.38], "r²SCAN+rVV10": [-0.67, -0.3, 0.07], "optB88-vdW": [-0.5, -0.13, 0.24]}, "log10_rate_constant_per_s": {"rev-vdW-DF2": [-0.1, 3.8, 6.5], "r²SCAN+rVV10": [-3.4, 1.1, 4.2], "optB88-vdW": [-1.6, 2.6, 5.5], "range": [3.3, 2.7, 2.3]}, "unbound_at_this_structure_or_too_weakly_bound_for_a_rate_in": ["RPBE"]}, "in_rev-vdW-DF2": {"bonded": "Al to 3 Al and 1 Cu; N to 1 Al (×3)", "bonds_to_the_slab_Å": {"Al1–Cu(s)": [2.34], "Al1–Al(s)": [2.92, 2.94, 3.11], "N6–Al(s)": [2.12], "N15–Al(s)": [2.05], "N30–Al(s)": [2.0]}, "own_bonds_Å": {"Al1–N6": 1.93, "C2–N6": 1.48, "N6–C7": 1.48, "Al1–N15": 1.97, "C11–N15": 1.49, "N15–C16": 1.48, "Al1–N24": 1.9, "C20–N24": 1.47, "N24–C25": 1.35, "C25–C26": 1.51, "C25–N30": 1.33, "N30–C31": 1.47}, "bader_charge_e": -0.5, "bader_charges_e": {"Al1": 2.23, "C2": 0.3, "N6": -1.49, "C7": 0.28, "C11": 0.27, "N15": -1.49, "C16": 0.29, "C20": 0.33, "N24": -1.36, "C25": 1.02, "C26": 0.01, "N30": -1.34, "C31": 0.3}, "work_function_eV": {"clean": 4.58, "with_it": 3.16}, "d_band_centre_of_the_bonded_atoms_when_clean_eV": -3.3, "largest_move_of_a_slab_atom_Å": 0.67, "wavenumbers_cm-1": "51 60 70 77 88 111 119 148 160 168 180 183 200 205 211 213 216 231 240 249 273 280 291 294 310 340 366 383 408 419 437 456 508 525 547 571 644 835 870 881 969 1005 1011 1016 1023 1068 1071 1073 1084 1084 1090 1108 1129 1132 1134 1151 1197 1200 1347 1371 1379 1381 1383 1403 1405 1408 1410 1414 1416 1422 1426 1432 1436 1439 1443 1447 1452 1455 1458 1473 1518 2871 2887 2894 2901 2903 2908 2932 2946 2948 2952 2956 2959 2965 2970 2975 2976 3008 3018 3019 3034 3082", "poses_and_their_eV_above_it_on_the_structures_mesh": [["Al to 3 Al and 1 Cu; N to 1 Al (×3)", 0.0], ["Al to 1 Al and 1 Cu; N to 1 Al (×3)", 0.03], ["Al to 3 Al and 1 Cu; N to 1 Al (×3)", 0.05], ["Al to 2 Al and 1 Cu; N to 1 Al (×2)", 0.14]], "structure_Å": "Al1 0.00 0.00 1.83; C2 2.73 0.93 2.63; H3 2.48 0.94 3.71; H4 2.58 1.93 2.22; H5 3.80 0.70 2.53; N6 1.93 -0.07 1.90; C7 2.33 -1.41 2.38; H8 3.41 -1.58 2.20; H9 1.78 -2.21 1.85; H10 2.14 -1.52 3.47; C11 -2.12 1.73 2.48; H12 -2.65 2.68 2.26; H13 -2.19 1.54 3.56; H14 -2.64 0.92 1.94; N15 -0.70 1.82 2.04; C16 -0.05 2.91 2.81; H17 -0.01 2.68 3.89; H18 -0.62 3.85 2.68; H19 0.96 3.10 2.44; C20 -0.32 -0.32 4.61; H21 -1.22 0.09 5.10; H22 0.35 0.54 4.41; H23 0.21 -0.98 5.32; N24 -0.61 -0.99 3.34; C25 -1.23 -2.18 3.36; C26 -1.85 -2.67 4.65; H27 -2.87 -3.02 4.46; H28 -1.89 -1.89 5.41; H29 -1.28 -3.52 5.06; N30 -1.31 -2.96 2.28; C31 -2.03 -4.23 2.43; H32 -3.11 -4.07 2.62; H33 -1.93 -4.80 1.50; H34 -1.61 -4.86 3.23; Al(s) 2.09 0.03 -0.21; Cu(s) -0.53 -0.40 -0.41; Al(s) -0.57 -2.72 0.44; Al(s) -0.66 2.24 0.04"}, "run_times": ["a search for a fragment's poses with the learned potential PET-MAD (130 atoms): 1,495 s on 16 vCPUs (AMD EPYC).", "relaxations with a learned potential, and not DFT (130 atoms): 50 s on one shared H100.", "rev-vdW-DF2 relaxation of a slab, 5 runs (96 to 130 atoms): 142 to 453 s each on 16 vCPUs (AMD EPYC, Intel Xeon).", "rev-vdW-DF2 single point on a slab, with a search for lower electronic states, 4 runs (96 to 130 atoms): 40 to 200 s each on 16 vCPUs (AMD EPYC, Intel Xeon).", "r²SCAN+rVV10 single point on a slab, with a search for lower electronic states, 2 runs (96 to 130 atoms): 136 to 182 s each on 16 vCPUs (AMD EPYC, Intel Xeon).", "optB88-vdW single point on a slab, with a search for lower electronic states, 2 runs (96 to 130 atoms): 31 to 72 s each on 16 vCPUs (AMD EPYC).", "RPBE single point on a slab, with a search for lower electronic states, 2 runs (96 to 130 atoms): 27 to 36 s each on 16 vCPUs (AMD EPYC).", "rev-vdW-DF2 force constants of an adsorbate by finite differences in the DFT code, 6 runs (130 atoms): 940 to 1,880 s each on 16 vCPUs (AMD EPYC, Intel Xeon)."]}